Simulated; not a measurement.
{"formula": "AcAlF6", "space_group": "R-3m", "property": "refractive index and optical absorption", "method": {"name": "r²SCAN by independent particles, moved to HSE06's gap, without excitons, local fields, phonons or spin–orbit coupling", "program": "dft", "known_error": "In our tests on 54 crystals with direct gaps over 1.2 eV, it missed the refractive index measured below the gap by 3% on average, while Abbe numbers were about a quarter too high, and absorption near the edge was often only half the measured."}, "notes": ["The onsets rest on HSE06's gap, which is too narrow in such halides, and leave out excitons, which lower a real edge and so take back part of that error. In our tests on five, that gap lay from 1.5 eV under the measured edge of absorption to 0.3 above it.", "The remaining notes are on the crystal's structure and ground state.", "The gap of a halide in r²SCAN is typically 25 to 35% too narrow, by our tests."], "values": {"refractive_index_at_long_wavelengths": 1.53, "electronic_permittivity": 2.33, "refractive_index_at_589_nm": 1.53, "refractive_index_at_589_nm_by_polarisation": {"across c": 1.53, "along c": 1.55}, "birefringence_at_long_wavelengths": 0.019, "birefringence_at_589_nm": 0.02, "abbe_number": 120, "onset_of_direct_absorption_at_1_per_μm_eV": 10.43, "onset_above_band_gap_eV": 0.58, "onset_of_direct_absorption_at_10_per_μm_eV": 11.03, "direct_absorption_at_589_nm_per_μm": 0, "efficiency_of_an_ideal_solar_cell_0.5_μm_thick_by_direct_absorption_percent": 0.0}, "structure": {"cell": {"a": 7.057, "c": 6.803}, "sites": [["Al", "3a", 0, 0, 0], ["Ac", "3b", 0, 0, 0.5], ["F", "18h", 0.1168, 0.8832, 0.1614]], "relaxed_in": "r²SCAN", "starting_structure": "a calculated one from the Open Quantum Materials Database"}, "ground_state": {"method": "r²SCAN", "program": "dft", "energy_above_hull_meV_per_atom": 0, "magnetic_order": "none"}, "notes_on_the_results": {"notes": ["Every transition is moved up by 1.32 eV, which makes the least direct gap 9.85 eV, as in HSE06. That is also its band gap.", "The transition across r²SCAN's least direct gap, at Γ, is forbidden or nearly so: its Kane energy 2|p|²/m is under 0.01 eV. The first transition at that point whose mean Kane energy is 1 eV or more lies 0.56 eV higher.", "Direct absorption that is under 1 per μm, but can still matter in a thick piece, begins at the least direct gap of 9.85 eV.", "Some polarisation reaches 1 per μm at 10.42 eV, and at 10.81 eV all of them do, a spread of 0.39 eV. By axis, it is first reached at 10.42 eV across c and 10.81 eV along c.", "Up to 17 eV, the mean ε₂, smoothed by 0.1 eV, has a peak of 4.7 at 12.5 eV."]}, "run_times": {"this_property": ["HSE06 single point with band energies (8 atoms, 54 k-points, bands at 1 k-point): 5 s on 16 vCPUs (Intel Xeon).", "r²SCAN single point with independent-particle optics, 2 runs (8 atoms, 160 k-points): 7 s (1 k-point for the optics, 32 empty bands) and 1.9 min (41 empty bands, k·p interpolation between the k-points) on 4 vCPUs (Intel Xeon).", "Together these used 9.3 vCPU-minutes."]}}